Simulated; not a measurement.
{"formula": "MnPt9Ga2", "space_group": "P4/mmm", "property": "magnetic ground state among collinear orders", "method": {"name": "r²SCAN", "program": "dft", "known_error": "On metals of V to Ni other than oxides and halides in our tests, it told rightly whether a magnet has a net moment or is an antiferromagnet in 82 of 96, made strong magnets' net moments 14% too large on average, and gave moments to 13 of 22 that have no magnetic order. Its competing phases and elements may have used any of our builds. Put on one zero, their energies agreed within 0.13 meV per atom in nine of ten, but about one magnetic run in fifty ended in another state."}, "notes": ["The moments are spins alone, and a site's is that within a sphere whose radius is about 0.4 of its atom's shortest bond.", "A label such as Pt1 counts that element's sites, in the structure's order.", "The values with spin–orbit coupling rest on a further run, with no atom moved and the spins started along c. All the others leave it out.", "The polarisation is averaged over about 0.1 eV.", "Moments that are too large can reverse the polarisation's sign, as they do in iron.", "In our tests r²SCAN made most magnetic metals' net moments too large, a few by over half. A weak moment can be several times too large, and even a large one may not be real."], "caution": "Some of these results are doubtful; see the notes after them.", "values": {"magnetic_order": "ferromagnetic", "kind_of_order_is_decided_in_this_method": true, "net_moment_μB_per_formula_unit": 4.68, "magnetisation_T": 0.3, "site_moments_μB": {"Mn": 4.09, "Pt1": 0.15, "Pt4": 0.11}, "spin_polarisation_at_fermi_level_percent": 19, "with_spin_orbit": {"sizes_of_spin_moments_μB": {"Mn": 4.07, "Pt": {"from": 0.0, "to": 0.15}}, "net_spin_moment_μB_per_formula_unit": 4.52}, "without_it_on_the_same_k_points": {"sizes_of_spin_moments_μB": {"Mn": 4.11, "Pt": {"from": 0.02, "to": 0.16}}, "net_spin_moment_μB_per_formula_unit": 4.76}, "list_of_orders": [{"order": "parallel spins", "energy_meV_per_magnetic_atom": 0}, {"order": "spins opposed in none of the Mn–Mn pairs at 3.91 Å and all at 11.73 Å", "energy_meV_per_magnetic_atom": 7.2}, {"order": "spins opposed in 1/4 of the Mn–Mn pairs at 3.91 Å and none at 11.73 Å", "energy_meV_per_magnetic_atom": 45}, {"order": "spins opposed in half of the Mn–Mn pairs at 3.91 Å and none at 11.73 Å", "energy_meV_per_magnetic_atom": 50}, {"order": "spins opposed in all of the Mn–Mn pairs at 3.91 Å and all at 11.73 Å", "energy_meV_per_magnetic_atom": 67}]}, "structure": {"cell": {"a": 3.911, "c": 11.728}, "sites": [["Mn", "1a", 0, 0, 0], ["Pt", "1c", 0.5, 0.5, 0], ["Pt", "2e", 0, 0.5, 0.5], ["Pt", "2h", 0.5, 0.5, 0.3341], ["Pt", "4i", 0, 0.5, 0.1672], ["Ga", "2g", 0, 0, 0.3331]], "relaxed_in": "r²SCAN", "starting_structure": "a calculated one from the Alexandria database"}, "ground_state": {"method": "r²SCAN", "program": "dft", "energy_above_hull_meV_per_atom": 23}, "notes_on_the_results": {"notes": ["By their coarse meshes of k-points, the list's energies can be several meV off.", "This is the lowest state found from seven collinear starts. The list's distances and energies, per Mn, are from rougher runs with fewer k-points, on the structure relaxed from parallel spins. With the full k-points, and relaxed only where that promised a gain, the best other state lies 8.3 meV per Mn higher. The list leaves out further states, from +51 up."]}}